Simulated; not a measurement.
{"formula": "Sc3HfPt4", "space_group": "Pmmm", "property": "orbital make-up of the electronic states", "method": {"name": "r²SCAN, with Löwdin's projections of the states", "program": "our DFT code", "known_error": "In our tests on 61 crystals, our DFT code and VASP agreed within 0.05 eV on a centre and 1 point on a share nine times in ten, but another choice of orbitals often changes a share by 10 to 60% of itself, and typically moves a centre by 0.1 eV, or by 0.3 for an early metal's d and 0.7 for a metal's p."}, "notes": ["Our DFT code projects the states on free atoms' orbitals, made orthogonal by Löwdin's method, and our own script averages over energy, so counts and shares are approximate.", "A shell's centre is the mean energy of the middle 80% of its filled states, over all its element's atoms, and its marks are the means around their 10% and 90% points. Its count includes its share of the bonds, so a formally empty shell has one too.", "Energies are from the Fermi level, and states are counted down to −12 eV, or −17 for Sc 3d and Hf 5d. A shell may have gaps between its marks, so its centre is a mean and needn't be a level. Weight in a distant band can pull a mark far out, and the centre too.", "Densities of states are of both spins, and are converged to about 5%, except beside narrow peaks and in dips. Those at the Fermi level are averaged over about 0.1 eV, so beside a steep edge they take in its tail.", "The rest of the states lies in shells that aren't named, such as most elements' outer s, or in no orbital, as between the atoms. Most metals' empty p shells aren't projected on, so their neighbours' counts and shares take in part of that weight.", "The d shell of Sc is wide enough to take in part of the neighbours' states, so its weight in the filled states and at the Fermi level can be too high.", "These states are calculated without spin–orbit coupling, which would split Hf 5d and Pt 5d."], "values": {"filled_shells": {"Sc 3d": {"electrons_per_atom": 1.8, "centre_eV": -3.04, "lower_mark_eV": -5.3, "upper_mark_eV": -0.4}, "Hf 5d": {"electrons_per_atom": 2.9, "centre_eV": -3.64, "lower_mark_eV": -5.8, "upper_mark_eV": -0.5}, "Pt 5d": {"electrons_per_atom": 9.0, "centre_eV": -3.93, "lower_mark_eV": -5.2, "upper_mark_eV": -2.3}}, "states_at_the_fermi_level_per_eV_per_atom": 0.61, "mean_states_per_eV_per_atom_in_ranges_from_the_fermi_level": {"−1.5 to 0 eV": 0.46, "−0.3 to 0 eV": 0.56, "0 to 0.3 eV": 0.65, "0 to 1.5 eV": 1.08}, "shares_at_the_fermi_level_percent": {"Sc 3d": 38, "Pt 5d": 20, "Hf 5d": 14, "the rest": 28}, "states_at_the_fermi_level_per_eV_per_atom_of_its_element": {"Sc 3d": 0.62, "Hf 5d": 0.68, "Pt 5d": 0.25}}, "structure": {"cell": {"a": 3.295, "b": 4.654, "c": 9.365}, "sites": [["Sc", "1a", 0, 0, 0], ["Sc", "2r", 0, 0.5, 0.2452], ["Hf", "1c", 0, 0, 0.5], ["Pt", "1f", 0.5, 0.5, 0], ["Pt", "1h", 0.5, 0.5, 0.5], ["Pt", "2s", 0.5, 0, 0.2607]], "relaxed_in": "r²SCAN", "starting_structure": "a calculated one from the Alexandria database"}, "ground_state": {"method": "r²SCAN", "program": "our DFT code", "energy_above_hull_meV_per_atom": 58, "magnetic_order": "none"}, "notes_on_the_results": {"notes": ["Within 1.5 eV of the Fermi level the density of states, per eV and atom and averaged over about 0.1 eV, is highest (1.55) at +1.20 eV. Within 1.5 eV of the Fermi level it is lowest (0.31) at −1.40 eV."]}, "run_times": {"this_property": ["Our DFT code, r²SCAN single point with density of states (8 atoms, 352 k-points, 1,960-point k-mesh for the density of states): 26 s on 16 vCPUs (AMD EPYC)."]}}